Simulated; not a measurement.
{"formula": "Ba4Bi2As", "space_group": "C2/m", "property": "relaxed structure and formation energy", "method": {"name": "r²SCAN+rVV10", "program": "dft"}, "notes": ["A learned potential took the relaxation's first steps, and DFT finished it. No distortion of lower symmetry was looked for, except any that an order of spins or orbitals brings, so the crystal may be unstable against one.", "The hull is built from a list of measured and predicted phases of these elements, in the same method. Most of those were relaxed by a learned potential and then loosely by DFT, which in a few left the potential's cell as it was.", "Without spin–orbit coupling, which lowers free atoms of Tl, Pb, Bi and Po, the cohesive energy is too high.", "A label such as Ba1 counts that element's sites, in the structure's order.", "The formation energy is relative to bcc Ba, rhombohedral Bi and grey As.", "Our list of phases has no other structure of this formula, so none was compared.", "Without spin–orbit coupling, the gap in r²SCAN+rVV10 of a compound of Pb, Bi or Po can be far wider than the real one, as it is in PbTe and Bi₂Te₃.", "r²SCAN+rVV10 can choose the wrong magnetic order, or give one to a crystal that really has none."], "structure": {"cell": {"a": 12.903, "b": 5.101, "c": 9.687, "beta": 116.79}, "sites": [["Ba", "4i", 0.0777, 0, 0.3686], ["Ba", "4i", 0.3238, 0, 0.9311], ["Bi", "4i", 0.3542, 0, 0.3337], ["As", "2a", 0, 0, 0]], "relaxed_in": "r²SCAN+rVV10", "before_relaxation": {"source": "a calculated one from the Alexandria database", "space_group": "C2/m", "cell": {"a": 13.316, "b": 5.165, "c": 9.827, "beta": 118.18}, "sites": [["Ba", "4i", 0.0775, 0, 0.3693], ["Ba", "4i", 0.3267, 0, 0.9322], ["Bi", "4i", 0.3529, 0, 0.3335], ["As", "2a", 0, 0, 0]]}}, "values": {"formation_energy_eV_per_atom": -1.174, "energy_above_hull_meV_per_atom": 74, "cohesive_energy_eV_per_atom": 3.61, "band_gap_eV": 0.09, "gap_is_direct": false, "least_direct_gap_eV": 0.28, "density_g_per_cm3": 6.08, "volume_Å3_per_atom": 40.65, "magnetic_order": "antiferromagnetic", "kind_of_order_is_decided_in_this_method": true, "net_moment_μB_per_formula_unit": 0.0, "dimensions_of_bonding": 3, "is_polar": false, "nearest_neighbours_Å": {"Ba–As": 3.24, "Ba–Bi": 3.61}, "neighbours": {"Ba1": "1 As at 3.24 Å and 5 Bi (2 at 3.65, 1 at 3.73 and 2 at 3.75 Å)", "Ba2": "2 As at 3.28 Å (102° apart) and 3 Bi (2 at 3.61 and 1 at 3.74 Å)", "Bi": "8 Ba at 3.61 to 3.75 Å and 1 Bi at 3.69 Å", "As": "6 Ba (2 at 3.24 and 4 at 3.28 Å) [AsBa₆ octahedron, angles 78 to 102°]"}, "shortest_distances_of_other_pairs_Å": {"Ba–Ba": 3.77}, "lowest_mixture_of_other_formulas": [{"formula": "Ba4Bi3", "space_group": "Pbam", "share_of_atoms": 0.6, "formation_energy_eV_per_atom": -1.189, "structure_is_by_analogy": true}, {"formula": "Ba5As4", "space_group": "Cmce", "share_of_atoms": 0.257, "formation_energy_eV_per_atom": -1.375, "structure_is_by_analogy": true}, {"formula": "Ba3BiAs", "space_group": "Pnma", "share_of_atoms": 0.143, "formation_energy_eV_per_atom": -1.274, "structure_is_from": "our own calculations"}], "energy_above_that_mixture_meV_per_atom": 74}, "notes_on_the_results": {"notes": ["The Ba₄Bi₃ in the mixture lies 22 meV per atom below a measured form, which is in space group I-43d (COD 4344123).", "Its gap is called direct or indirect in the zone of the magnetic cell, which is twice as large as the crystal's primitive cell and folds its bands. The calculation leaves out spin–orbit coupling, which may narrow or close its gap. In our tests on 266 insulators with bismuth, it took 0.45 eV off the gap in the median, and up to 1.7.", "Its bands and formation energy have no values with spin–orbit coupling, since the further runs for that didn't find the crystal's gap again, even without the coupling. Those runs have no gap, with the coupling or without it."], "on_the_method": {"known_error": "On compounds with a large volume per atom in our tests, it missed measured formation enthalpies by 0.06 eV per atom and volumes by 1.7% on average. Its competing phases and elements may have used any of our builds. Put on one zero, their energies agreed within 0.13 meV per atom in nine of ten, but about one magnetic run in fifty ended in another state."}}, "run_times": {"relaxation_and_ground_state": ["The learned potential PET-MAD, first guess at the structure, which DFT may not use (7 atoms): 10 s on 4 vCPUs (Intel Xeon).", "r²SCAN+rVV10 single point, 5 runs (7 atoms): from 11 s (108 k-points, light settings) to 17 s (120 k-points, light settings) on 4 vCPUs (Intel Xeon), summing to 73 s.", "r²SCAN+rVV10 single point, 11 runs (spin-polarised, light settings): from 5 s (7 atoms, 108 k-points) to 34 s (14 atoms, 60 k-points) on 16 vCPUs, summing to 1.9 min.", "r²SCAN+rVV10 relaxation, 4 runs: from 6 s (7 atoms, 120 k-points, 6 steps) to 33 s (14 atoms, 192 k-points, spin-polarised, 4 steps) on 16 vCPUs, summing to 82 s.", "r²SCAN+rVV10 single point with band energies, 6 runs (14 atoms, spin-polarised): from 9 s (25 k-points, bands at 13 k-points) to 3.1 min (192 k-points, bands at 99 k-points) on 16 vCPUs, summing to 4.9 min.", "r²SCAN+rVV10+SOC single point with band energies (14 atoms, 25 k-points, bands at 13 k-points): 25 s on 16 vCPUs (AMD EPYC).", "Together these used 2.4 vCPU-hours."]}}